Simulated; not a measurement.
{"formula": "BaCa3Rh", "space_group": "Pmma", "property": "relaxed structure and formation energy", "method": {"name": "r²SCAN", "program": "dft", "known_error": "On alloys and other crystals with few anions or none in our tests, it missed measured formation enthalpies by 0.05 eV per atom and volumes by 1.5% on average. Its competing phases and elements may have used any of our builds. Put on one zero, their energies agreed within 0.13 meV per atom in nine of ten, but about one magnetic run in fifty ended in another state."}, "notes": ["A learned potential took the relaxation's first steps, and DFT finished it. No distortion of lower symmetry was looked for, except any that an order of spins or orbitals brings, so the crystal may be unstable against one.", "The hull is built from a list of measured and predicted phases of these elements, in the same method. Most of those were relaxed by a learned potential and then loosely by DFT, which in a few left the potential's cell as it was.", "In our tests the cohesive energies of 22 transition metals missed by 0.4 eV per atom on average, and a compound carries its elements' errors in proportion.", "The states at the Fermi level are averaged over about 0.1 eV.", "A label such as Ca1 counts that element's sites, in the structure's order.", "The formation energy is relative to bcc Ba, fcc Ca and fcc Rh.", "Our list of phases has no other structure of this formula, so none was compared.", "r²SCAN can give a metal moments that are too large, or that the real one lacks, and can choose the wrong order."], "values": {"formation_energy_eV_per_atom": -0.228, "energy_above_hull_meV_per_atom": 17, "cohesive_energy_eV_per_atom": 2.97, "band_gap_eV": 0.0, "states_at_fermi_level_per_eV_per_atom": 0.54, "unenhanced_sommerfeld_coefficient_mJ_per_K2_per_mol_of_atoms": 1.28, "density_g_per_cm3": 3.12, "volume_Å3_per_atom": 38.39, "magnetic_order": "ferromagnetic", "kind_of_order_is_decided_in_this_method": true, "net_moment_μB_per_formula_unit": 0.61, "dimensions_of_bonding": 3, "is_polar": false, "nearest_neighbours_Å": {"Ca–Rh": 2.78, "Ba–Ca": 4.05}, "neighbours": {"Ba": "10 Ca at 4.05 to 4.38 Å and 2 Ba at 4.29 Å", "Ca1": "2 Rh at 2.80 Å (71° apart), 10 Ca at 3.91 to 4.10 Å and 2 Ba at 4.19 Å", "Ca2": "2 Rh at 2.78 Å (71° apart), 7 Ca at 3.81 to 4.07 Å and 4 Ba (1 at 4.05, 2 at 4.07 and 1 at 4.38 Å)", "Rh": "6 Ca (4 at 2.78 and 2 at 2.80 Å) [octahedron, angles 87 to 93°]"}, "shortest_distances_of_other_pairs_Å": {"Rh–Rh": 3.23}, "lowest_mixture_of_other_formulas": [{"formula": "Ca3Rh", "space_group": "Pnma", "share_of_atoms": 0.467, "formation_energy_eV_per_atom": -0.305, "structure_is_by_analogy": true}, {"formula": "Ca5Rh", "space_group": "Pnma", "share_of_atoms": 0.3, "formation_energy_eV_per_atom": -0.215, "structure_is_from": "the Materials Project"}, {"formula": "Ba6Rh", "space_group": "Pnma", "share_of_atoms": 0.233, "formation_energy_eV_per_atom": -0.163, "structure_is_from": "Alexandria"}], "energy_above_that_mixture_meV_per_atom": 17}, "structure": {"cell": {"a": 6.469, "b": 8.379, "c": 7.082}, "sites": [["Ba", "2e", 0.25, 0, 0.3012], ["Ca", "2f", 0.25, 0.5, 0.3224], ["Ca", "4k", 0.25, 0.2725, 0.8294], ["Rh", "2b", 0, 0.5, 0]], "relaxed_in": "r²SCAN", "before_relaxation": {"source": "a calculated one from the Alexandria database", "space_group": "Pmma", "cell": {"a": 6.407, "b": 8.439, "c": 7.049}, "sites": [["Ba", "2e", 0.25, 0, 0.2978], ["Ca", "2f", 0.25, 0.5, 0.328], ["Ca", "4k", 0.25, 0.2715, 0.8241], ["Rh", "2b", 0, 0.5, 0]]}}, "run_times": {"relaxation_and_ground_state": ["The learned potential PET-MAD, first guess at the structure, which DFT may not use (10 atoms): 9 s on 4 vCPUs (AMD EPYC).", "r²SCAN single point, 5 runs (10 atoms): from 18 s (96 k-points, light settings) to 60 s (96 k-points, spin-polarised, light settings) on 4 vCPUs (Intel Xeon), summing to 3.4 min.", "r²SCAN single point, 6 runs (spin-polarised, light settings): from 18 s (20 atoms, 48 k-points) to 2.5 min (20 atoms, 4×4×4 k-mesh) on 16 vCPUs (Intel Xeon), summing to 4.5 min.", "r²SCAN relaxation, 4 runs (10 atoms): from 18 s (96 k-points, 6 steps) to 49 s (96 k-points, spin-polarised, 5 steps) on 16 vCPUs (Intel Xeon), summing to 2.2 min.", "r²SCAN single point with band energies (10 atoms, 240 k-points, bands at 138 k-points, spin-polarised): 70 s on 16 vCPUs (Intel Xeon).", "Together these used 2.4 vCPU-hours."]}}